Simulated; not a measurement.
{"formula": "Ba3TiO5", "space_group": "I4/mcm", "property": "Seebeck coefficient against doping and temperature", "of": {"carriers": "holes"}, "method": {"name": "Boltzmann equation at a constant relaxation time, on r²SCAN's bands with spin–orbit coupling", "program": "The DFT code and BoltzTraP2 26.3.1", "known_error": "In our only tests with gaps over 1 eV in r²SCAN, on three oxides and TiCoSb, whose gaps reach 2.2 eV, it fell short of all 14 measured coefficients, typically by a third."}, "notes": ["BoltzTraP2 interpolated the bands from 326 k-points that symmetry leaves distinct, and misses further points near the edges by about 1 meV.", "Each mass is that of one parabolic band with as many holes and the same conductivity or Seebeck coefficient.", "While one sign of carrier conducts, the coefficient depends on how the relaxation time changes with energy, and not on its length. The second set of values has scattering in proportion to the density of states, which in doped crystals missed measurements by more, nearly always falling short, and sometimes had the wrong sign.", "Doping only moves the Fermi level in the static crystal's bands, which is crude at 10²¹ per cm³. Phonon drag and polarons are left out, and whether the crystal can be so doped or so heated isn't calculated.", "The remaining notes are on the crystal's structure and ground state.", "In a wide-gap oxide of Ti, V, Nb, Ta, Mo or W, the gap in r²SCAN is typically 0 to 15% below the measured edge of absorption, by our tests."], "caution": "Some of these results are doubtful; see the notes after them.", "structure": {"cell": {"a": 7.31, "c": 11.894}, "sites": [["Ba", "4a", 0, 0, 0.25], ["Ba", "8h", 0.1799, 0.6799, 0], ["Ti", "4b", 0, 0.5, 0.25], ["O", "4c", 0, 0, 0], ["O", "16l", 0.1391, 0.6391, 0.3427]], "relaxed_in": "r²SCAN", "starting_structure": "a calculated one from the Materials Project"}, "values": {"net_doping_per_cm3": [1e+18, 1e+19, 1e+20, 1e+21], "seebeck_coefficient_microvolt_per_K": {"300 K": [730, 532, 337, 155], "600 K": [799, 601, 403, 204], "900 K": [823, 624, 426, 225]}, "seebeck_coefficient_with_scattering_by_density_of_states_microvolt_per_K": {"300 K": [657, 460, 272, 136], "600 K": [790, 592, 396, 213], "900 K": [828, 630, 432, 235]}, "seebeck_coefficient_by_axis_microvolt_per_K": {"a": {"300 K": [730, 532, 337, 155], "600 K": [799, 601, 402, 204], "900 K": [821, 623, 424, 223]}, "c": {"300 K": [749, 552, 369, 195], "600 K": [874, 684, 487, 299], "900 K": [1074, 877, 680, 488]}}, "conductivity_over_relaxation_time_1e18_per_ohm_m_s": {"300 K": [0.017, 0.17, 1.7, 17], "600 K": [0.017, 0.17, 1.7, 17], "900 K": [0.017, 0.17, 1.7, 17]}, "conductivity_over_relaxation_time_by_axis_1e18_per_ohm_m_s": {"a": {"300 K": [0.025, 0.25, 2.5, 25], "600 K": [0.025, 0.25, 2.5, 25], "900 K": [0.025, 0.25, 2.5, 25]}, "c": {"300 K": [0.00011, 0.0011, 0.011, 0.14], "600 K": [0.00015, 0.0015, 0.015, 0.17], "900 K": [0.00034, 0.0034, 0.035, 0.4]}}, "fermi_level_below_the_valence_band_top_eV": {"300 K": [-0.14, -0.08, -0.02, 0.06], "600 K": [-0.35, -0.23, -0.11, 0.03], "900 K": [-0.57, -0.39, -0.21, -0.01]}, "conductivity_mass_in_electron_masses": {"300 K": [1.7, 1.7, 1.7, 1.7], "600 K": [1.7, 1.7, 1.7, 1.7], "900 K": [1.7, 1.7, 1.7, 1.7]}, "seebeck_mass_in_electron_masses": {"300 K": [6.3, 6.3, 6.3, 6.4], "600 K": [5.3, 5.3, 5.3, 5.0], "900 K": [4.3, 4.3, 4.2, 4.0]}, "highest_power_factor_over_relaxation_time_1e10_W_per_m_K2_s": {"300 K": 41, "600 K": 71, "900 K": 84}, "doping_at_that_power_factor_per_cm3": {"300 K": 1e+21, "600 K": 1e+21, "900 K": 1e+21}, "seebeck_coefficient_at_that_power_factor_microvolt_per_K": {"300 K": 155, "600 K": 204, "900 K": 225}, "gap_of_these_bands_eV": 3.15}, "ground_state": {"method": "r²SCAN", "program": "dft", "energy_above_hull_meV_per_atom": 0, "magnetic_order": "none"}, "notes_on_the_results": {"notes": ["The bands have a gap of 3.16 eV, against a gap of 3.18 eV without spin–orbit coupling.", "Within 0.3 eV of their top, the valence bands have maxima at Γ (one valley) and at the zone-boundary point k = (0, 0, 1) (one valley, 0.05 eV lower). Here k is in the reciprocal axes of the conventional cell. Valleys with a barrier of under 15 meV between them count as one.", "The values without an axis are for grains of all orientations side by side. It can conduct under 5% as well along c as it does at best, so the coefficient there is of little use.", "The highest power factor is sought among the dopings of 10¹⁷ to 10²¹ per cm³ that give the coefficient the carriers' own sign, and leave the Fermi level within 0.5 eV of the gap. At 300, 600 and 900 K it is still rising at one of those limits."]}, "run_times": {"this_property": ["r²SCAN+SOC single point with band energies, 3 runs (18 atoms, 32 k-points): from 47 s (bands at 18 k-points) to 13 min (bands at 242 k-points) on 16 vCPUs (Intel Xeon), summing to 17 min.", "BoltzTraP2, band interpolation and Boltzmann transport (18 atoms, 14 bands, 326 irreducible k-points): 8 s on 4 vCPUs (AMD EPYC).", "BoltzTraP2, band interpolation and search for valleys (18 atoms, 14 bands, 326 irreducible k-points): 4 s on 4 vCPUs (AMD EPYC).", "Together these used 4.6 vCPU-hours."]}}